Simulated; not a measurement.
{"series": "Ions by the loss of Cl from SiEtClₙ, in the gas", "what_changes": "the number of Cl ligands, n", "about": "These values are gathered from the members' own records, and the series may have further members that aren't given here. A pair of members is compared in the methods that have both. The methods disagree on it if two put it in opposite orders, each by more than any stated margin, and it's otherwise too close to tell if one is within that margin. Signs are counted likewise. A percentage is null where the mean size is within the margin. Agreement between methods doesn't show that they're right.", "quantities": [{"quantity": "the threshold at 0 K of dissociative attachment, with the electron on what is lost, in eV", "methods_and_checks": ["A threshold is the least energy that an electron has to bring for the parts at rest, with no barrier or resonance calculated, and a negative one means that the step gives out energy. Single points in PySCF, in a triple-zeta basis with diffuse functions (quadruple zeta for CCSD(T)), on ωB97X-D3(BJ) structures, with a shared spin–orbit shift and, unless the value is vertical, zero-point energy. A member may never have been made. Each ion has the lowest form that any start reached. Other isomers weren't searched for, and may lie lower. Thresholds of attachment aren't checked against measurements."], "members": [{"member": "e⁻ + SiEtCl → SiEt + Cl⁻", "ωB97M-V": 1.06, "PBE0-D3(BJ)": 0.98, "r²SCAN-D4": 0.94, "B2GP-PLYP-D3(BJ)": 0.98, "CCSD(T)": 0.99}, {"member": "e⁻ + SiEtCl2 → SiEtCl + Cl⁻", "ωB97M-V": -0.3, "PBE0-D3(BJ)": 0.04, "r²SCAN-D4": 0.14, "B2GP-PLYP-D3(BJ)": -0.1, "CCSD(T)": -0.2}, {"member": "e⁻ + SiEtCl3 → SiEtCl2 + Cl⁻", "ωB97M-V": 1.3, "PBE0-D3(BJ)": 1.17, "r²SCAN-D4": 1.11, "B2GP-PLYP-D3(BJ)": 1.22, "CCSD(T)": 1.28}], "agreement": {"margin": 0.05, "all methods": {"on_each_member's_sign": {"agree": 2, "disagree": 1}, "on_each_pair's_order": {"agree": 3, "disagree": 0}}, "PBE0-D3(BJ) against ωB97M-V": {"on_each_member's_sign": {"agree": 2, "disagree": 0, "too_close_to_tell": 1}, "on_each_pair's_order": {"agree": 3, "disagree": 0}, "mean_difference": 0.0433, "mean_absolute_difference_as_percent_of_the_mean_size": 20.7, "mean_absolute_difference_in_changes_between_members_as_percent_of_their_mean_size": 29.4}, "r²SCAN-D4 against ωB97M-V": {"on_each_member's_sign": {"agree": 2, "disagree": 1}, "on_each_pair's_order": {"agree": 3, "disagree": 0}, "mean_difference": 0.0433, "mean_absolute_difference_as_percent_of_the_mean_size": 28.2, "mean_absolute_difference_in_changes_between_members_as_percent_of_their_mean_size": 39.4}, "B2GP-PLYP-D3(BJ) against ωB97M-V": {"on_each_member's_sign": {"agree": 3, "disagree": 0}, "on_each_pair's_order": {"agree": 3, "disagree": 0}, "mean_difference": 0.0133, "mean_absolute_difference_as_percent_of_the_mean_size": 13.5, "mean_absolute_difference_in_changes_between_members_as_percent_of_their_mean_size": 17.5}, "CCSD(T) against ωB97M-V": {"on_each_member's_sign": {"agree": 3, "disagree": 0}, "on_each_pair's_order": {"agree": 3, "disagree": 0}, "mean_difference": 0.00333, "mean_absolute_difference_as_percent_of_the_mean_size": 7.1, "mean_absolute_difference_in_changes_between_members_as_percent_of_their_mean_size": 10.6}}}, {"quantity": "the threshold at 0 K of dissociative ionisation, in eV", "methods_and_checks": ["A threshold is the least energy that an electron has to bring for the parts at rest, with no barrier or resonance calculated, and a negative one means that the step gives out energy. Single points in PySCF, in a triple-zeta basis with diffuse functions (quadruple zeta for CCSD(T)), on ωB97X-D3(BJ) structures, with a shared spin–orbit shift and, unless the value is vertical, zero-point energy. A member may never have been made. Each ion has the lowest form that any start reached. Other isomers weren't searched for, and may lie lower. The check that follows covers only the members that are marked as within it. On 16 measured thresholds of dissociative ionisation (of halomethanes, three hydrides and three carbonyls), ωB97M-V is off by a mean of 0.25 eV (2.1%), which passes the limit of 3% that was set beforehand, as do its trends."], "members": [{"member": "e⁻ + SiEtCl → SiEt⁺ + Cl + 2 e⁻", "ωB97M-V": 11.22, "PBE0-D3(BJ)": 11.3, "r²SCAN-D4": 11.37, "B2GP-PLYP-D3(BJ)": 11.26, "CCSD(T)": 11.33}, {"member": "e⁻ + SiEtCl2 → SiEtCl⁺ + Cl + 2 e⁻", "ωB97M-V": 11.66, "PBE0-D3(BJ)": 11.75, "r²SCAN-D4": 11.79, "B2GP-PLYP-D3(BJ)": 11.67, "CCSD(T)": 11.76}, {"member": "e⁻ + SiEtCl3 → SiEtCl2⁺ + Cl + 2 e⁻", "ωB97M-V": 11.91, "PBE0-D3(BJ)": 11.89, "r²SCAN-D4": 11.92, "B2GP-PLYP-D3(BJ)": 11.85, "CCSD(T)": 11.96}], "agreement": {"margin": 0.05, "all methods": {"on_each_member's_sign": {"agree": 3, "disagree": 0}, "on_each_pair's_order": {"agree": 3, "disagree": 0}}, "PBE0-D3(BJ) against ωB97M-V": {"on_each_member's_sign": {"agree": 3, "disagree": 0}, "on_each_pair's_order": {"agree": 3, "disagree": 0}, "mean_difference": 0.05, "mean_absolute_difference_as_percent_of_the_mean_size": 0.5, "mean_absolute_difference_in_changes_between_members_as_percent_of_their_mean_size": 15.9}, "r²SCAN-D4 against ωB97M-V": {"on_each_member's_sign": {"agree": 3, "disagree": 0}, "on_each_pair's_order": {"agree": 3, "disagree": 0}, "mean_difference": 0.0967, "mean_absolute_difference_as_percent_of_the_mean_size": 0.8, "mean_absolute_difference_in_changes_between_members_as_percent_of_their_mean_size": 20.3}, "B2GP-PLYP-D3(BJ) against ωB97M-V": {"on_each_member's_sign": {"agree": 3, "disagree": 0}, "on_each_pair's_order": {"agree": 3, "disagree": 0}, "mean_difference": -0.00333, "mean_absolute_difference_as_percent_of_the_mean_size": 0.3, "mean_absolute_difference_in_changes_between_members_as_percent_of_their_mean_size": 14.5}, "CCSD(T) against ωB97M-V": {"on_each_member's_sign": {"agree": 3, "disagree": 0}, "on_each_pair's_order": {"agree": 3, "disagree": 0}, "mean_difference": 0.0867, "mean_absolute_difference_as_percent_of_the_mean_size": 0.7, "mean_absolute_difference_in_changes_between_members_as_percent_of_their_mean_size": 8.7}}}, {"quantity": "the threshold at 0 K of dissociative attachment, with the electron on what remains, in eV", "methods_and_checks": ["A threshold is the least energy that an electron has to bring for the parts at rest, with no barrier or resonance calculated, and a negative one means that the step gives out energy. Single points in PySCF, in a triple-zeta basis with diffuse functions (quadruple zeta for CCSD(T)), on ωB97X-D3(BJ) structures, with a shared spin–orbit shift and, unless the value is vertical, zero-point energy. A member may never have been made. Each ion has the lowest form that any start reached. Other isomers weren't searched for, and may lie lower. Thresholds of attachment aren't checked against measurements."], "members": [{"member": "e⁻ + SiEtCl → SiEt⁻ + Cl", "ωB97M-V": 3.88, "PBE0-D3(BJ)": 3.53, "r²SCAN-D4": 3.44, "B2GP-PLYP-D3(BJ)": 3.67, "CCSD(T)": 3.61}, {"member": "e⁻ + SiEtCl2 → SiEtCl⁻ + Cl", "ωB97M-V": 2.5, "PBE0-D3(BJ)": 2.56, "r²SCAN-D4": 2.62, "B2GP-PLYP-D3(BJ)": 2.54, "CCSD(T)": 2.43}, {"member": "e⁻ + SiEtCl3 → SiEtCl2⁻ + Cl", "ωB97M-V": 2.59, "PBE0-D3(BJ)": 2.64, "r²SCAN-D4": 2.7, "B2GP-PLYP-D3(BJ)": 2.62, "CCSD(T)": 2.58}], "agreement": {"margin": 0.05, "all methods": {"on_each_member's_sign": {"agree": 3, "disagree": 0}, "on_each_pair's_order": {"agree": 3, "disagree": 0}}, "PBE0-D3(BJ) against ωB97M-V": {"on_each_member's_sign": {"agree": 3, "disagree": 0}, "on_each_pair's_order": {"agree": 3, "disagree": 0}, "mean_difference": -0.08, "mean_absolute_difference_as_percent_of_the_mean_size": 5.1, "mean_absolute_difference_in_changes_between_members_as_percent_of_their_mean_size": 29.7}, "r²SCAN-D4 against ωB97M-V": {"on_each_member's_sign": {"agree": 3, "disagree": 0}, "on_each_pair's_order": {"agree": 3, "disagree": 0}, "mean_difference": -0.07, "mean_absolute_difference_as_percent_of_the_mean_size": 7.5, "mean_absolute_difference_in_changes_between_members_as_percent_of_their_mean_size": 40.6}, "B2GP-PLYP-D3(BJ) against ωB97M-V": {"on_each_member's_sign": {"agree": 3, "disagree": 0}, "on_each_pair's_order": {"agree": 3, "disagree": 0}, "mean_difference": -0.0467, "mean_absolute_difference_as_percent_of_the_mean_size": 3.1, "mean_absolute_difference_in_changes_between_members_as_percent_of_their_mean_size": 18.1}, "CCSD(T) against ωB97M-V": {"on_each_member's_sign": {"agree": 3, "disagree": 0}, "on_each_pair's_order": {"agree": 3, "disagree": 0}, "mean_difference": -0.117, "mean_absolute_difference_as_percent_of_the_mean_size": 3.9, "mean_absolute_difference_in_changes_between_members_as_percent_of_their_mean_size": 18.8}}}]}